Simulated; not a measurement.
{"formula": "Ag2MgFeF7", "space_group": "Imma", "property": "surface energy and band edges", "of": {"face": "(0 1 1)", "terminations": ["F, with 2 F at 0.29 Å beneath it as cut", "3 F, with F at 0.37 Å beneath it as cut"]}, "method": {"name": "r²SCAN+U (U = 2.5 eV on Fe) on a slab", "program": "dft"}, "notes": ["The cut breaks 4.3 Mg–F (1.98 Å), 2.1 Ag–F (2.35 Å) and 2.1 Fe–F (1.96 Å) bonds per nm², besides 6.4 Ag–F (2.86 to 2.88 Å) contacts, for the two new faces together.", "The slab's two sides differ, so its energy and stress are their means, and any pair of numbers is in the order of the terminations.", "With a U, the d or f electrons at a face may have several states, and no other was sought.", "The slab is bare and stoichiometric. A learned potential (PET-OMat) chose its cut.", "The remaining notes are on the crystal's structure and ground state.", "In our tests on five chlorides and bromides, the gap in r²SCAN with a U was up to 1.5 eV too narrow. We have tested no fluoride, whose gap may be several eV too narrow.", "r²SCAN+U can choose the wrong magnetic order, or give one to a crystal that really has none."], "caution": "Some of these results are doubtful; see the notes after them.", "values": {"mean_surface_energy_J_per_m2": null, "ionisation_energy_eV": null, "electron_affinity_eV": null}, "structure": {"cell": {"a": 7.309, "b": 10.3, "c": 7.69}, "sites": [["Ag", "4a", 0, 0, 0], ["Ag", "4c", 0.25, 0.25, 0.25], ["Mg", "4d", 0.25, 0.25, 0.75], ["Fe", "4b", 0, 0, 0.5], ["F", "4e", 0, 0.25, 0.8387], ["F", "8h", 0, 0.0943, 0.2784], ["F", "16j", 0.1928, 0.1155, 0.5734]], "relaxed_in": "r²SCAN+U (U = 2.5 eV on Fe)", "starting_structure": "a guess, made by putting other elements into another crystal's structure, and relaxing or resizing it with learned potentials", "slab": {"atoms": 66, "thickness_A": 18.5, "surface_cell": {"a": 7.31, "b": 7.39, "gamma": 60.4}}}, "ground_state": {"method": "r²SCAN+U", "program": "dft", "energy_above_hull_meV_per_atom": 2, "magnetic_order": "antiferromagnetic"}, "notes_on_the_results": {"notes": ["As cut, the slab has an electric field inside, from a polar cut or from charge that passes between its sides, and it wasn't relaxed. Another termination of this face needn't have one. Such a field tilts a slab's levels, and makes its energy depend on its thickness. So its figures are unreliable, and none is given as a value."], "on_the_method": {"known_error": "None applies, since it gives no value."}}, "run_times": {"this_property": ["The learned potential PET-OMat, first guess at the structure, which DFT may not use (22 atoms): 8 s on 4 vCPUs (AMD EPYC).", "The learned potential PET-OMat, screening and relaxations of candidate slabs, 5 runs: from 3.0 min (at most 194 atoms, 2 faces) to 10 min (at most 96 atoms, 11 faces) on 16 vCPUs, summing to 25 min.", "r²SCAN+U single point, 29 runs (spin-polarised): from 10 s (22 atoms, 45 k-points) to 14 min (66 atoms, 64 k-points, cell with vacuum) on 16 vCPUs, summing to 1.9 h.", "r²SCAN+U single point, 2 runs (spin-polarised, cell with vacuum): 38 min (176 atoms, 32 k-points) and 42 min (132 atoms, 40 k-points) on 32 vCPUs (Intel Xeon).", "r²SCAN+U single point (22 atoms, 36 k-points, spin-polarised): 21 s on 4 vCPUs (AMD EPYC).", "r²SCAN+U relaxation in a fixed cell, 4 runs (spin-polarised, cell with vacuum): from 2.1 min (110 atoms, 3 k-points, 5 steps) to 5.9 min (132 atoms, 6 k-points, 7 steps) on 16 vCPUs (AMD EPYC), summing to 17 min.", "r²SCAN+U single point with band energies, 2 runs (spin-polarised, cell with vacuum): 7.9 min (132 atoms, 6 k-points, bands at 17 k-points) and 16 min (176 atoms, 9 k-points, bands at 15 k-points) on 16 vCPUs (AMD EPYC).", "r²SCAN+U single point with band energies (22 atoms, 3×3×3 k-mesh, bands at 1 k-point, spin-polarised): 13 s on 4 vCPUs (AMD EPYC).", "HSE06 single point with band energies (22 atoms, 3×3×3 k-mesh, bands at 5 k-points, spin-polarised): 51 s on 16 vCPUs (AMD EPYC).", "HSE06 single point, 2 runs (2 k-points, spin-polarised, cell with vacuum): 3.4 min (88 atoms) and 4.5 min (110 atoms) on 16 vCPUs (AMD EPYC).", "Together these used 93 vCPU-hours.", "These runs were for 8 cuts of its faces together."]}}